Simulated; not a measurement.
{"formula": "Sr2Co3O8", "space_group": "P-1", "property": "orbital make-up of the electronic states", "method": {"name": "r²SCAN+U (U = 2.3 eV on Co), with Löwdin's projections of the states", "program": "our DFT code", "known_error": "In our tests on eleven compounds of Cr to Ni, VASP's U, which acts on other orbitals than our DFT code's, gave the d states 1 to 9 points more of the valence edge, in one made the lowest empty state another band's, and moved the d states' centre up by up to 0.4 eV and the anion's p down by up to 0.6 in the five where those were compared, while another choice of orbitals often changes a share by 10 to 60% of itself."}, "notes": ["Our DFT code projects the states on free atoms' orbitals, made orthogonal by Löwdin's method, and our own script averages over energy, so counts and shares are approximate.", "A shell's centre is the mean energy of the middle 80% of its filled states, over all its element's atoms, and its marks are the means around their 10% and 90% points. Its count includes its share of the bonds, so a formally empty shell has one too.", "What a shell has below the lowest energy that is counted, as in the 2s bands of N, O and F, is left out, so its count can be short.", "Energies are from the valence-band top, and states are counted down to −12 eV. A shell may have gaps between its marks, so its centre is a mean and needn't be a level. Weight in a distant band can pull a mark far out, and the centre too.", "The U lowers the filled states of the shell that it acts on and raises the empty ones, so these figures depend on its size.", "The shares of the highest filled and the lowest empty state are means over any states that are degenerate with them. Those within 0.3 eV can differ, since a flatter band nearby can outweigh that state.", "The rest of the states lies in shells that aren't named, such as most elements' outer s, or in no orbital, as between the atoms. Most metals' empty p shells aren't projected on, so their neighbours' counts and shares take in part of that weight.", "The empty d shell of Sr is projected on for the shares, and not for the counts.", "The d shell of Sr is wide enough to take in part of the neighbours' states, so its weight in the filled states can be too high.", "The remaining notes are on the crystal's structure and ground state.", "In our tests on oxides, the gap in r²SCAN with a U missed measured ones by 0.5 eV on average, and was about as often too wide as too narrow.", "r²SCAN+U can choose the wrong magnetic order, or give one to a crystal that really has none.", "With a U, an order of the d orbitals can distort a crystal far more than it really does."], "caution": "The crystal's structure or ground state is in some doubt; see the notes after the results.", "values": {"filled_shells": {"Co 3d": {"electrons_per_atom": 6.9, "centre_eV": -3.36, "lower_mark_eV": -5.6, "upper_mark_eV": -0.9}, "O 2p": {"electrons_per_atom": 5.0, "centre_eV": -2.74, "lower_mark_eV": -5.3, "upper_mark_eV": -0.6}}, "shares_within_0.3_eV_of_the_valence_band_top_percent": {"O 2p": 73, "Co 3d": 23, "Sr 4d": 2, "the rest": 2}, "shares_within_0.3_eV_of_the_conduction_band_bottom_percent": {"Co 3d": 69, "O 2p": 27, "Sr 4d": 2, "the rest": 3}, "shares_of_the_highest_filled_state_percent": {"O 2p": 83, "Co 3d": 15, "Sr 4d": 1, "the rest": 1}, "shares_of_the_lowest_empty_state_percent": {"Co 3d": 73, "O 2p": 22, "Sr 4d": 2, "the rest": 2}, "other_spins_edge_below_the_valence_band_top_eV": 0.14, "other_spins_edge_above_the_conduction_band_bottom_eV": 0.09, "top_and_bottom_have_opposite_spins": false}, "structure": {"cell": {"a": 4.981, "b": 5.789, "c": 6.341, "alpha": 115.2, "beta": 106.97, "gamma": 90.52}, "sites": [["Sr", "2i", 0.1788, 0.7202, 0.4477], ["Co", "1a", 0, 0, 0], ["Co", "2i", 0.4961, 0.2542, 1], ["O", "2i", 0.1101, 0.6929, 0.8268], ["O", "2i", 0.1257, 0.1282, 0.8154], ["O", "2i", 0.3981, 0.0813, 0.1831], ["O", "2i", 0.4771, 0.5818, 0.1985]], "relaxed_in": "r²SCAN+U (U = 2.3 eV on Co)", "starting_structure": "a guess, made by putting other elements into another crystal's structure, and relaxing or resizing it with learned potentials"}, "ground_state": {"method": "r²SCAN+U", "program": "our DFT code", "energy_above_hull_meV_per_atom": 70, "magnetic_order": "ferrimagnetic", "kind_of_order_is_decided_in_this_method": false}, "notes_on_the_results": {"notes": ["The remaining notes are on the crystal's structure and ground state.", "The crystal's relaxation began in space group C2/m with 13 atoms in the primitive cell, and didn't keep that symmetry.", "Learned potentials relaxed some other structures of this formula and put them higher, and DFT didn't calculate them, so one may still be lower.", "The magnetic order is undecided, since the lowest states are too close to rank with confidence.", "The gap depends on the order: in r²SCAN+U and on the same k-points, another state, with opposed spins and no net moment, has a gap that is 0.11 eV wider.", "The electrons with a U may settle in several states, and this is the lowest that a search found in this cell."]}, "run_times": {"this_property": ["Our DFT code, r²SCAN+U single point with density of states, 2 runs (13 atoms, 150 k-points, 1,320-point k-mesh for the density of states, spin-polarised): 3.2 to 3.9 min each on 16 vCPUs (AMD EPYC).", "Of these, the runs added for the analysis of the shells (methods run: r²SCAN+U) used 52 vCPU-minutes.", "Of these, the runs added for the analysis of the band edges (methods run: r²SCAN+U) used 62 vCPU-minutes.", "A calculation may also rest on runs that weren't added for it."]}}